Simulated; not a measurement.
{"formula": "MgHg3S4", "space_group": "P-43m", "property": "electric field gradients and quadrupole couplings", "method": {"name": "r²SCAN+rVV10", "program": "dft", "known_error": "These runs use's own PAW data, which differ from the ground state's."}, "notes": ["The gradients are for atoms at rest. Vzz is the tensor's principal value of largest size. A coupling is the size of eQVzz/h, for the isotope's tabulated quadrupole moment Q (Stone, IAEA, INDC(NDS)-0833, 2021).", "Spin–orbit coupling is left out, which can move the gradients at and beside Hg. In our tests it moved some heavy elements' by next to nothing, and Bi's in Bi₂Se₃ by over half.", "We haven't compared a gradient at Hg with measurement, so the known error doesn't cover it.", "The remaining notes are on the crystal's structure and ground state.", "Without spin–orbit coupling, a narrow gap in r²SCAN+rVV10 of a compound of Sb, Te, Hg or Tl can be too wide as well as too narrow."], "values": {"sites": {"Mg": {"Vzz_1e21_V_per_m2": 0.0}, "Hg": {"Vzz_1e21_V_per_m2": 3.94, "asymmetry": 0.0, "Vzz_axis": "along ⟨100⟩", "isotope": "201Hg", "quadrupole_coupling_size_MHz": 36.8, "highest_NQR_line_MHz": 18.4}, "S": {"Vzz_1e21_V_per_m2": -5.25, "asymmetry": 0.0, "isotope": "33S", "quadrupole_coupling_size_MHz": 8.82, "highest_NQR_line_MHz": 4.41}}}, "structure": {"cell": {"a": 5.83}, "sites": [["Mg", "1a", 0, 0, 0], ["Hg", "3c", 0, 0.5, 0.5], ["S", "4e", 0.2421, 0.2421, 0.2421]], "relaxed_in": "r²SCAN+rVV10", "starting_structure": "a calculated one from the Alexandria database"}, "ground_state": {"method": "r²SCAN+rVV10", "program": "dft", "energy_above_hull_meV_per_atom": 54, "magnetic_order": "none"}, "notes_on_the_results": {"notes": ["Among the atoms of Hg, Vzz lies along 3 different directions."]}, "run_times": {"this_property": ["r²SCAN+rVV10 single point with electric field gradients (8 atoms, 256 k-points): 7 s on 4 vCPUs (Intel Xeon)."]}}